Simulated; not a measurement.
{"material": "amorphous Si₅₈B₄₂ oxide", "nominal_atomic_percent": {"B": 15.05, "O": 64.16, "Si": 20.79}, "how_its_cells_were_made": "The learned potential PET-MAD-S 1.6 cooled 6 melts of about 101 atoms (starting temperature 4400 to 4500 K) at 120 K/ps, with its pressure corrected to DFT's, to 45% of their starting temperature, and then to 300 K in a few ps. VASP, in r²SCAN+rVV10 without spin, then relaxed each glass's atoms and volume at 0 K. Springs kept the hot anions from pairing. So fast a quench leaves more disorder than a real glass has, and the composition may really crystallise or unmix.", "cell": "Number 6 of 6. One cell's values scatter about the glass's.", "atoms_in_the_cell": {"B": 16, "O": 66, "Si": 21}, "structure": {"method": "A learned potential's quench, last relaxed in r²SCAN+rVV10 by our DFT code.", "cubic_cell_side_angstrom": 11.687, "positions_angstrom": {"B": [[8.83, 0.98, 5.96], [4.59, 3.48, 5.54], [10.35, 3.89, 10.91], [3.97, 10.66, 1.15], [3.61, 6.56, 2.6], [8.95, 9.88, 3.58], [1.48, 9.05, 0.6], [11.11, 1.45, 6.68], [5.72, 2.55, 0.69], [1.15, 0.02, 7.97], [10.19, 0.32, 0.51], [4.31, 3.79, 7.96], [7.61, 7.35, 8.87], [3.21, 10.36, 7.56], [3.52, 5.67, 4.98], [0.9, 6.19, 9.12]], "O": [[9.97, 4.05, 3.85], [6.64, 8.33, 9.09], [11.26, 2.53, 5.83], [2.13, 5.15, 11.45], [0.07, 6.89, 9.95], [1.96, 7.84, 0.14], [5.39, 11.15, 4.81], [1.67, 9.34, 1.94], [6.95, 1.14, 3.49], [3.37, 4.77, 7.93], [5.07, 8.58, 4.44], [8.81, 2.12, 5.19], [4.93, 9.85, 1.74], [0.06, 6.24, 0.89], [6.47, 8.35, 6.59], [4.88, 3.25, 6.86], [1.73, 6.86, 8.26], [3.6, 4.32, 5.14], [0.88, 11.19, 9.2], [3.71, 10.64, 11.5], [10.52, 9.6, 9.71], [9.97, 5.2, 10.91], [2.87, 6.46, 5.91], [6.97, 7.99, 1.87], [9.94, 0.7, 6.72], [0.94, 4.82, 9.17], [9.36, 2.96, 10.74], [7.08, 6.3, 8.2], [11.64, 3.48, 11.14], [5.84, 10.7, 10.04], [2.38, 6.15, 2.19], [2.17, 11.19, 7.22], [9.05, 1.02, 0.77], [3.55, 10.11, 8.87], [10.72, 1.55, 3.45], [0.88, 11.38, 3.47], [9.99, 10.72, 3.91], [5.68, 8.43, 11.42], [3.96, 9.79, 6.57], [7.76, 0.14, 5.88], [0.82, 9.9, 11.46], [4.35, 7.14, 8.08], [2.34, 2.79, 10.29], [6.93, 2.4, 0.06], [9.21, 8.62, 3.09], [10.71, 0.15, 10.95], [3.95, 0.85, 9.68], [4.03, 6.24, 3.84], [7.65, 10.27, 3.77], [5.59, 2.79, 2.02], [8.09, 9.54, 10.83], [8.89, 7.56, 9.23], [9.92, 7.8, 11.57], [0.47, 1.09, 7.46], [8.72, 6.01, 2.49], [7.37, 7.18, 4.31], [4.56, 2.47, 11.67], [4.69, 3.3, 9.18], [7.36, 3.9, 3.56], [2.97, 10.06, 4.17], [10.84, 11.4, 1.54], [5.28, 2.74, 4.64], [8.88, 3.56, 1.49], [4.43, 7.23, 1.73], [5.58, 6.25, 5.98], [3.16, 11.43, 1.95]], "Si": [[5.83, 7.07, 7.43], [11.02, 0.0, 3.11], [5.5, 8.37, 1.33], [8.73, 4.42, 2.86], [4.34, 9.92, 5.0], [3.06, 6.3, 7.52], [2.14, 10.57, 2.9], [10.23, 2.62, 4.57], [4.24, 11.0, 10.02], [6.92, 11.55, 4.5], [11.61, 10.63, 10.35], [8.52, 2.48, 0.34], [8.09, 7.45, 2.9], [3.9, 2.37, 10.22], [9.37, 8.68, 10.32], [6.33, 2.64, 3.45], [6.11, 7.6, 5.18], [6.55, 9.3, 10.38], [1.68, 6.36, 0.76], [10.84, 6.51, 11.26], [1.36, 4.04, 10.53]]}}, "density": {"method": "The volume that VASP's r²SCAN+rVV10 gave after the learned potential's quench.", "known_error": "It was 4% from the measured density (root mean square) in 45 oxide glasses and dense films.", "caution": "Some of these results are doubtful; see the notes after them.", "g_per_cm3": 1.89, "notes_on_the_results": {"caution": ["In this cell, 12% of the volume lies over 2.2 Å from any atom, where another cell of this glass has 4%. Such holes can put the density, the conductivity and the dielectric constants far under a dense film's."]}}, "thermal_conductivity": {"method": "Calculated by the harmonic theory of Allen and Feldman, in r²SCAN+rVV10 without spin, by our plane-wave PAW DFT code. That relaxed the cell's atoms again at its volume, to 0.003 eV/Å, and found its force constants by perturbation theory, at 500 eV and Γ. They were interpolated to 4×4×4 wavevectors, with the long-ranged forces of the Born charges. A mode's diffusivity sums its couplings to the others by the heat flux, and we gave that sum's delta function a Gaussian's standard deviation of 1.7 meV, which is four spacings of the lower half of the modes. The modes have Bose–Einstein statistics, and the structure is frozen at every temperature. Anharmonicity, the long free paths of sound waves, any electrons' heat and a film's interfaces are left out.", "known_error": "It usually reads low, and it failed its check on films. For about 55 bulk oxide glasses at room temperature, it gave a median 0.8 of the measured value, and 0.65 to 1.1 for eight in ten. About a quarter of those were measured as diffusivities, which we multiplied by our own heat capacities. For 19 oxide and nitride films the median was 0.8 too, but that range was 0.5 to 1.6, and it predicted the changes between one laboratory's films no better than assuming none. In–Zn and In–Ga–Zn oxides read 0.45 to 0.75, and no oxide of Hf or Zr could be checked. Other temperatures are nearly unchecked, and the cold values can be much lower still, as Si₃N₄'s was at 100 K.", "at_300_k_w_per_m_k": 0.651, "along_x_y_and_z_at_300_k_w_per_m_k": [0.706, 0.556, 0.691], "by_temperature_w_per_m_k": {"100 K": 0.33, "150 K": 0.449, "200 K": 0.535, "250 K": 0.6, "300 K": 0.651, "400 K": 0.725, "500 K": 0.776, "600 K": 0.811}}, "dielectric_response": {"method": "Perturbation theory in r²SCAN+rVV10 by our DFT code, on a shifted 2×2×2 mesh, with the ions' part from the harmonic modes at Γ. One soft mode can dominate that part in a cell.", "known_error": "These weren't themselves checked against measurements. In 356 oxide cells both constants were a median 2% above those of a method in VASP, whose static constant erred by about 25% against measured oxides. That one was 1.6 to 1.8 times too high for five of nine films with much La or Zr, and only 0.4 to 0.6 of the four highest measured constants, those of Nb₂O₅, SrTa₂O₆, LaLuO₃ and a bismuth borate.", "electronic_dielectric_constant": 2.01, "static_dielectric_constant": 3.48, "mean_born_charges_e": {"B": 2.2, "O": -1.54, "Si": 3.17}}, "run_times": ["r²SCAN+rVV10 relaxation, perturbation theory with a field and Allen–Feldman sums in our DFT code (103 atoms): 758 s on 16 vCPUs (AMD EPYC)."]}